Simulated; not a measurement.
{"material": "amorphous Ta₅₄Ti₃₆Hf₁₀ oxide", "nominal_atomic_percent": {"Hf": 3.06, "O": 69.42, "Ta": 16.51, "Ti": 11.01}, "how_its_cells_were_made": "The learned potential PET-MAD-S 1.6 cooled 6 melts of about 99 atoms (starting temperature 3700 to 4300 K) at 81 to 95 K/ps, with its pressure corrected to DFT's, to 45% of their starting temperature, and then to 300 K in a few ps. VASP, in r²SCAN+rVV10 without spin, then relaxed each glass's atoms and volume at 0 K. Springs kept the hot anions from pairing. So fast a quench leaves more disorder than a real glass has, and the composition may really crystallise or unmix.", "cells": 6, "density": {"method": "The volume that VASP's r²SCAN+rVV10 gave after the learned potential's quench.", "known_error": "It was 4% from the measured density (root mean square) in 45 oxide glasses and dense films.", "g_per_cm3": 6.7}, "thermal_conductivity": {"method": "Calculated by the harmonic theory of Allen and Feldman, in r²SCAN+rVV10 without spin, by our plane-wave PAW DFT code. That relaxed each cell's atoms again at its volume, to 0.003 eV/Å, and found its force constants by perturbation theory, at 500 eV and Γ. They were interpolated to 4×4×4 wavevectors, with the long-ranged forces of the Born charges. A mode's diffusivity sums its couplings to the others by the heat flux, and we gave that sum's delta function a Gaussian's standard deviation of 1.1 to 1.2 meV, which is four spacings of the lower half of the modes. The modes have Bose–Einstein statistics, and the structure is frozen at every temperature. Anharmonicity, the long free paths of sound waves, any electrons' heat and a film's interfaces are left out.", "known_error": "It usually reads low, and it failed its check on films. For about 55 bulk oxide glasses at room temperature, it gave a median 0.8 of the measured value, and 0.65 to 1.1 for eight in ten. About a quarter of those were measured as diffusivities, which we multiplied by our own heat capacities. For 19 oxide and nitride films the median was 0.8 too, but that range was 0.5 to 1.6, and it predicted the changes between one laboratory's films no better than assuming none. In–Zn and In–Ga–Zn oxides read 0.45 to 0.75, and no oxide of Hf or Zr could be checked. Other temperatures are nearly unchecked, and the cold values can be much lower still, as Si₃N₄'s was at 100 K.", "numerical_tests": "In tests on three to fourteen oxide cells each, other k-points, a higher cutoff or HSE06 moved the value at 300 K by under 2%. Twice the atoms moved Al₂O₃'s by 2%, and SiO₂'s by −1 ± 8%. VASP's force constants, with our own sum, agreed within 3% in two cells.", "cautions": ["Some of these results are doubtful; see the notes after them."], "at_300_k_w_per_m_k": 0.784, "its_standard_error_over_the_cells": 0.01, "by_cell_at_300_k_w_per_m_k": {"1": 0.746, "2": 0.797, "3": 0.822, "4": 0.786, "5": 0.739, "6": 0.813}, "thermal_diffusivity_at_300_k_mm2_per_s": 0.33, "by_temperature_w_per_m_k": {"100 K": 0.386, "150 K": 0.533, "200 K": 0.643, "250 K": 0.724, "300 K": 0.784, "400 K": 0.862, "500 K": 0.908, "600 K": 0.937}, "notes_on_the_results": {"cautions": ["In cells 2 and 5, some interpolated modes away from Γ are imaginary, and are left out."]}}, "minimum_thermal_conductivity": {"method": "Cahill and Pohl's formula, for comparison, with the speeds of sound from Voigt's averages of VASP's r²SCAN+rVV10 elastic constants. For those a learned potential proposed how the ions follow a strain.", "known_error": "For about 75 oxides and nitrides, the value at 300 K was a median 1.0 times the measured one, and 0.7 to 1.6 for eight in ten. Such cells' Young's moduli average about a fifth under the measured ones, so the speeds are probably a tenth low.", "longitudinal_and_transverse_speeds_km_per_s": [4.37, 2.33], "at_300_k_w_per_m_k": 0.84, "at_high_temperature_w_per_m_k": 0.92}, "thermodynamics": {"method": "Our harmonic sums over the same r²SCAN+rVV10 modes of our DFT code, at constant volume.", "known_error": "They weren't checked against measurements. They leave out anharmonicity, expansion, the glass transition and the configurational entropy.", "heat_capacity_j_per_g_k": {"100 K": 0.145, "150 K": 0.219, "200 K": 0.277, "250 K": 0.321, "300 K": 0.354, "400 K": 0.398, "500 K": 0.423, "600 K": 0.439}, "vibrational_entropy_at_300_k_j_per_k_and_mole_of_atoms": 19.4, "zero_point_energy_mev_per_atom": 72.4}, "vibrations": {"method": "Our sums over the same harmonic r²SCAN+rVV10 modes and Allen–Feldman diffusivities of our DFT code, with the cells pooled. A participation ratio is 1 where all atoms share a mode's energy equally.", "known_error": "They weren't checked against measurements. In four cells of various glasses, VASP's wavenumbers agreed within about 5 cm⁻¹ (root mean square). So small a cell describes the lowest band poorly, and overstates a localised mode's participation ratio.", "columns": ["per cent of the modes", "their mean diffusivity in mm²/s", "per cent of the conductivity at 300 K", "their mean participation ratio at Γ", "per cent of the infrared intensity at Γ, by the Born charges of every cell"], "by_wavenumber_per_cm": {"0 to 100": [9.6, 0.542, 21.2, 0.23, 0.8], "100 to 200": [16.7, 0.353, 23.1, 0.35, 4.3], "200 to 300": [16.4, 0.331, 19.9, 0.41, 12.6], "300 to 400": [14.0, 0.284, 13.1, 0.38, 15.5], "400 to 500": [12.9, 0.235, 8.7, 0.31, 15.7], "500 to 600": [9.8, 0.239, 5.6, 0.26, 18.8], "600 to 700": [9.0, 0.238, 4.2, 0.24, 19.9], "700 to 800": [4.0, 0.254, 1.6, 0.22, 6.0], "800 to 900": [4.3, 0.372, 1.9, 0.21, 3.8], "900 to 1000": [3.2, 0.238, 0.7, 0.13, 2.4], "1000 to 1100": [0.2, 0.023, 0.0, 0.05, 0.1]}}, "dielectric_response": {"method": "Perturbation theory in r²SCAN+rVV10 by our DFT code, on a shifted 2×2×2 mesh, with the ions' part from the harmonic modes at Γ. One soft mode can dominate that part in a cell, so these are medians over every cell.", "known_error": "These weren't themselves checked against measurements. In 356 oxide cells both constants were a median 2% above those of a method in VASP, whose static constant erred by about 25% against measured oxides. That one was 1.6 to 1.8 times too high for five of nine films with much La or Zr, and only 0.4 to 0.6 of the four highest measured constants, those of Nb₂O₅, SrTa₂O₆, LaLuO₃ and a bismuth borate.", "electronic_dielectric_constant": 4.71, "static_dielectric_constant": 23.2, "mean_born_charges_e": {"Hf": 5.41, "O": -2.56, "Ta": 6.36, "Ti": 5.11}}, "run_times": ["r²SCAN+rVV10 relaxation, perturbation theory with a field and Allen–Feldman sums in our DFT code, 6 runs (98 to 102 atoms): 406 to 664 s each on 16 vCPUs (AMD EPYC)."]}